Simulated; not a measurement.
{"formula": "TlEuMo2O8", "space_group": "P4/nnc", "property": "refractive index and optical absorption", "method": {"name": "r²SCAN by independent particles, moved to HSE06's gap, without excitons, local fields, phonons or spin–orbit coupling", "program": "dft", "known_error": "We have no test on magnets, and in our tests on 54 other crystals with direct gaps over 1.2 eV, it missed the refractive index measured below the gap by 3% on average."}, "notes": ["Spin–orbit coupling, which is left out, splits a partly filled f shell, and may change the gap and this spectrum markedly.", "The onsets share the error of HSE06's gap. We have no test on trivalent europium, whose empty 4f level may set the gap, and in our tests on three chalcogenides of divalent europium, whose gaps start from 4f levels, HSE06 was 1 to 1.5 eV narrower than the measured gap.", "The remaining notes are on the crystal's structure and ground state.", "r²SCAN puts Eu's filled 4f levels too high, which narrows the gap of a compound of divalent Eu or closes it, and its volume can be 5% too small. It also binds trivalent Eu too weakly, by about 0.6 eV for each Eu atom beyond its usual error, in our test against measurement.", "Beside the open 4f shell of trivalent Ce, Eu or Yb, the gap in r²SCAN usually opens at the 4f levels, and was 4 to 8 times too narrow in our tests on five oxides.", "r²SCAN can choose the wrong magnetic order, or give one to a crystal that really has none."], "caution": "Some of these results are doubtful; see the notes after them.", "structure": {"origin_choice": 2, "cell": {"a": 6.261, "c": 9.482}, "sites": [["Tl", "2a", 0.25, 0.25, 0.25], ["Eu", "2b", 0.25, 0.25, 0.75], ["Mo", "4d", 0.25, 0.75, 0], ["O", "16k", 0.0537, 0.637, 0.1116]], "relaxed_in": "r²SCAN", "starting_structure": "a calculated one from the Materials Project"}, "values": {"refractive_index_at_long_wavelengths": 2.03, "electronic_permittivity": 4.14, "refractive_index_at_589_nm": 2.1, "birefringence_at_long_wavelengths": 0.012, "birefringence_at_589_nm": 0.003, "abbe_number": 17, "onset_of_direct_absorption_at_1_per_μm_eV": 2.94, "onset_above_band_gap_eV": 0.19, "onset_of_direct_absorption_at_10_per_μm_eV": 3.26, "direct_absorption_at_589_nm_per_μm": 0, "efficiency_of_an_ideal_solar_cell_0.5_μm_thick_by_direct_absorption_percent": 4.8}, "ground_state": {"method": "r²SCAN", "program": "dft", "energy_above_hull_meV_per_atom": 0, "magnetic_order": "ferromagnetic", "kind_of_order_is_decided_in_this_method": false}, "notes_on_the_results": {"notes": ["Every transition is moved up by 2.32 eV, which makes the least direct gap 2.94 eV, as in HSE06. The band gap in HSE06 is 2.75 eV, and without a phonon or the flip of a spin nothing is absorbed between the two.", "The transition across r²SCAN's least direct gap, at Γ, is weak: its Kane energy 2|p|²/m is 0.03 eV, as a mean over polarisations (0.05 across c and 0.00 along c). That is summed over the 2 transitions within about 0.03 eV of the lowest. No transition at that point up to 3.0 eV higher has a mean Kane energy of 1 eV.", "The polarisations' onsets lie close together: their spread, from where one reaches 1 per μm to where all do, is 0.05 eV.", "Up to 10 eV, the mean ε₂, smoothed by 0.1 eV, has peaks of 1.1 at 3.5 eV, 0.66 at 4.2 eV and 7.1 at 7.5 eV.", "Sunlight (AM1.5G) offers 3.5 mA/cm² above the band gap of 2.75 eV, of which a film 500 nm thick on a mirror, with no reflection at its front, absorbs 2.1 by direct transitions. With only the radiative loss of a perfect absorber with that gap, a film's efficiency would be 4.8%. That is as uncertain as the absorption near the edge.", "The shift exceeds the gap that it corrects, so the strength of the absorption near the edge is uncertain. Where that absorption is strong, the index is uncertain too, even at long wavelengths. In a magnet one shift for all transitions is crude, and those within an ion's own shell, which colour many such crystals, are missing. With Tl, spin–orbit coupling could lower the edge by anything from almost nothing to about 1.2 eV, and no value from this spectrum is corrected for that. If p, d or f levels of Tl form a band edge, spin–orbit coupling mixes them, which can brighten a weak or forbidden transition, though not one that parity forbids. r²SCAN misplaces the f levels of Eu, so the transitions from or to them are unreliable.", "The remaining notes are on the crystal's structure and ground state.", "Its Eu has a moment of about 6 μB, which marks it as trivalent, or nearly so. The real trivalent ion has no moment in its ground state, since its orbital moment, which is left out here, cancels its spin. r²SCAN also puts its one empty majority-spin 4f level at or just above the Fermi level, which closes any real gap or makes it far too narrow.", "The magnetic order is undecided, since the lowest states are too close to rank with confidence.", "The gap depends on the order: in r²SCAN and on the same k-points, another state, with opposed spins and no net moment, has a gap that is 0.16 eV wider."]}, "run_times": {"this_property": ["HSE06 single point with band energies (24 atoms, 32 k-points, bands at 2 k-points, spin-polarised): 52 s on 16 vCPUs (AMD EPYC).", "r²SCAN single point with independent-particle optics (24 atoms, 108 k-points, 233 bands, k·p interpolation between the k-points, spin-polarised): 72 s on 16 vCPUs (AMD EPYC).", "r²SCAN single point with independent-particle optics (24 atoms, 108 k-points, 1 k-point for the optics, 76 empty bands, spin-polarised): 41 s on 16 vCPUs (AMD EPYC).", "Together these used 44 vCPU-minutes."]}}